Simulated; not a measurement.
{"formula": "ZrTiNi2Sn2", "space_group": "Pm", "property": "relaxed structure and formation energy", "method": {"name": "r²SCAN", "program": "dft", "known_error": "On alloys and other crystals with few anions or none in our tests, it missed measured formation enthalpies by 0.05 eV per atom and volumes by 1.5% on average. Its competing phases and elements may have used any of our builds. Put on one zero, their energies agreed within 0.13 meV per atom in nine of ten, but about one magnetic run in fifty ended in another state."}, "notes": ["A learned potential took the relaxation's first steps, and DFT finished it. No distortion of lower symmetry was looked for, except any that an order of spins or orbitals brings, so the crystal may be unstable against one.", "The values with spin–orbit coupling rest on a further run, with no atom moved. All the others leave it out.", "The hull is built from a list of measured and predicted phases of these elements, in the same method. Most of those were relaxed by a learned potential and then loosely by DFT, which in a few left the potential's cell as it was.", "In our tests the cohesive energies of 22 transition metals missed by 0.4 eV per atom on average, and a compound carries its elements' errors in proportion.", "A label such as Zr1 counts that element's sites, in the structure's order.", "Our list of phases has no other structure of this formula, so none was compared.", "In an intermetallic compound, boride, carbide or silicide of a transition metal, the gap in r²SCAN can be too wide as well as too narrow."], "caution": "Some of these results are doubtful; see the notes after them.", "structure": {"cell": {"a": 8.508, "b": 4.253, "c": 12.756, "beta": 109.45}, "sites": [["Zr", "1a", 0, 0, 0], ["Zr", "1a", 0.25, 0, 0.5004], ["Zr", "1a", 0.5008, 0, 0.0019], ["Zr", "1b", 0.1253, 0.5, 0.7502], ["Ti", "1a", 0.7484, 0, 0.4987], ["Ti", "1b", 0.3758, 0.5, 0.2516], ["Ti", "1b", 0.6238, 0.5, 0.7486], ["Ti", "1b", 0.8745, 0.5, 0.2502], ["Ni", "1a", 0.1868, 0, 0.8753], ["Ni", "1a", 0.4401, 0, 0.3734], ["Ni", "1a", 0.6869, 0, 0.8717], ["Ni", "1a", 0.9326, 0, 0.3735], ["Ni", "1b", 0.0639, 0.5, 0.1308], ["Ni", "1b", 0.3183, 0.5, 0.626], ["Ni", "1b", 0.5668, 0.5, 0.1313], ["Ni", "1b", 0.8066, 0.5, 0.6217], ["Sn", "1a", 0.1254, 0, 0.2518], ["Sn", "1a", 0.3811, 0, 0.7505], ["Sn", "1a", 0.6267, 0, 0.2537], ["Sn", "1a", 0.8661, 0, 0.7447], ["Sn", "1b", 0.2527, 0.5, 0.0057], ["Sn", "1b", 0.5043, 0.5, 0.4978], ["Sn", "1b", 0.7501, 0.5, 0.0002], ["Sn", "1b", 0.9915, 0.5, 0.4966]], "relaxed_in": "r²SCAN", "before_relaxation": {"source": "a calculated one from the Open Quantum Materials Database", "space_group": "Pm", "cell": {"a": 8.547, "b": 4.273, "c": 12.816, "beta": 109.44}, "sites": [["Zr", "1a", 0, 0, 0], ["Zr", "1a", 0.25, 0, 0.5], ["Zr", "1a", 0.5008, 0, 0.0017], ["Zr", "1b", 0.1251, 0.5, 0.7498], ["Ti", "1a", 0.7486, 0, 0.4987], ["Ti", "1b", 0.376, 0.5, 0.2515], ["Ti", "1b", 0.6239, 0.5, 0.7486], ["Ti", "1b", 0.8747, 0.5, 0.2501], ["Ni", "1a", 0.1867, 0, 0.875], ["Ni", "1a", 0.4404, 0, 0.3731], ["Ni", "1a", 0.6868, 0, 0.8713], ["Ni", "1a", 0.9325, 0, 0.3731], ["Ni", "1b", 0.0641, 0.5, 0.1311], ["Ni", "1b", 0.3188, 0.5, 0.6259], ["Ni", "1b", 0.567, 0.5, 0.1315], ["Ni", "1b", 0.8066, 0.5, 0.6217], ["Sn", "1a", 0.1258, 0, 0.2517], ["Sn", "1a", 0.3814, 0, 0.7502], ["Sn", "1a", 0.6269, 0, 0.2536], ["Sn", "1a", 0.8657, 0, 0.7446], ["Sn", "1b", 0.2529, 0.5, 0.0057], ["Sn", "1b", 0.5048, 0.5, 0.4976], ["Sn", "1b", 0.7502, 0.5, 0.0002], ["Sn", "1b", 0.9913, 0.5, 0.4963]]}}, "values": {"formation_energy_eV_per_atom": -0.653, "energy_above_hull_meV_per_atom": 14, "cohesive_energy_eV_per_atom": 5.02, "band_gap_eV": 0.56, "gap_is_direct": true, "least_direct_gap_eV": 0.56, "density_g_per_cm3": 7.54, "volume_Å3_per_atom": 18.13, "magnetic_order": "none", "formation_energy_with_spin_orbit_eV_per_atom": -0.653, "band_gap_with_spin_orbit_eV": 0.56, "least_direct_gap_with_spin_orbit_eV": 0.56, "dimensions_of_bonding": 3, "is_polar": true, "nearest_neighbours_Å": {"Ni–Sn": 2.53, "Ti–Ni": 2.55, "Zr–Ni": 2.6}, "neighbours": {"Zr1, Zr2, Zr3 and Zr4": "4 Ni at 2.60 to 2.66 Å and 6 Sn at 2.99 to 3.07 Å", "Ti1, Ti2, Ti3 and Ti4": "4 Ni at 2.55 to 2.59 Å and 6 Sn at 2.95 to 3.03 Å", "Ni1": "4 Zr (1 at 2.60, 2 at 2.61 and 1 at 2.62 Å) and 4 Sn (2 at 2.64, 1 at 2.65 and 1 at 2.68 Å)", "Ni2, Ni4 and Ni8": "4 Sn at 2.53 to 2.61 Å, 3 Ti at 2.58 to 2.59 Å and 1 Zr at 2.64 to 2.66 Å", "Ni3, Ni5 and Ni7": "4 Sn at 2.55 to 2.64 Å, 2 Ti at 2.55 to 2.59 Å and 2 Zr at 2.62 to 2.65 Å", "Ni6": "1 Ti at 2.55 Å, 4 Sn (2 at 2.60, 1 at 2.63 and 1 at 2.72 Å) and 3 Zr (2 at 2.61 and 1 at 2.63 Å)", "Sn1 and Sn6": "4 Ni at 2.53 to 2.63 Å, 2 Zr at 2.99 to 3.04 Å and 4 Ti at 2.96 to 3.02 Å", "Sn2": "4 Ni (1 at 2.55, 2 at 2.60 and 1 at 2.65 Å), 2 Ti at 2.97 Å and 4 Zr (1 at 3.01, 1 at 3.02 and 2 at 3.04 Å)", "Sn3": "4 Ni (2 at 2.54 and 2 at 2.59 Å), 5 Ti (1 at 2.95 and 4 at 3.01 Å) and 1 Zr at 3.03 Å", "Sn4 and Sn8": "4 Ni at 2.57 to 2.72 Å, 3 Ti at 2.96 to 2.97 Å and 3 Zr at 3.05 to 3.07 Å", "Sn5": "4 Ni (1 at 2.61, 1 at 2.62 and 2 at 2.64 Å), 1 Ti at 2.96 Å and 5 Zr (4 at 3.01 and 1 at 3.07 Å)", "Sn7": "4 Ni (3 at 2.63 and 1 at 2.64 Å), 2 Ti at 3.01 and 3.03 Å and 4 Zr at 3.01 Å"}, "lowest_mixture_of_other_formulas": [{"formula": "TiNiSn", "space_group": "F-43m", "share_of_atoms": 0.5, "formation_energy_eV_per_atom": -0.581, "structure_is_from": "the Materials Project"}, {"formula": "ZrNiSn", "space_group": "F-43m", "share_of_atoms": 0.5, "formation_energy_eV_per_atom": -0.754, "structure_is_from": "the Materials Project"}], "energy_above_that_mixture_meV_per_atom": 14}, "notes_on_the_results": {"notes": ["With a gap as narrow as this crystal's, r²SCAN can put the wrong valley lowest, as it does in Ge.", "The formation energy is relative to ω-Zr (lower in r²SCAN than its usual form), ω-Ti (lower in r²SCAN than its usual form), ferromagnetic fcc Ni and grey Sn.", "No moments survive from a start with parallel spins.", "The band gap is direct, at Γ."]}, "run_times": {"relaxation_and_ground_state": ["The learned potential PET-OMat, first guess at the structure, which DFT may not use (24 atoms): 9 s on 4 vCPUs (AMD EPYC).", "r²SCAN single point, 3 runs (24 atoms): from 22 s (24 k-points, spin-polarised) to 32 s (144 k-points) on 16 vCPUs (AMD EPYC), summing to 83 s.", "r²SCAN single point (24 atoms, 24 k-points): 32 s on 4 vCPUs (AMD EPYC).", "r²SCAN relaxation (24 atoms, 48 k-points, 4 steps): 27 s on 16 vCPUs (AMD EPYC).", "r²SCAN single point with band energies, 2 runs (24 atoms, 60 k-points): 32 s (bands at 21 k-points) and 61 s (bands at 116 k-points) on 16 vCPUs (AMD EPYC).", "r²SCAN+SOC single point with band energies (24 atoms, 24 k-points, bands at 12 k-points): 55 s on 16 vCPUs (AMD EPYC).", "Together these used 72 vCPU-minutes."]}}